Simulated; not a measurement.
{"formula": "Mg16IrAl12", "space_group": "R3m", "property": "Mössbauer parameters", "of": {"nucleus": "193Ir"}, "method": {"name": "r²SCAN", "program": "dft", "known_error": "These runs use's own PAW data, which differ from the ground state's."}, "notes": ["Spin–orbit coupling is left out, which can move the gradients at and beside Ir. In our tests it moved some heavy elements' by next to nothing, and Bi's in Bi₂Se₃ by over half."], "values": {"sites": {"Ir": {"isomer_shift_mm_per_s": 0.26, "quadrupole_splitting_mm_per_s": -0.15}}}, "structure": {"cell": {"a": 14.43, "c": 9.261}, "sites": [["Mg", "3a", 0, 0, 0], ["Mg", "9b", 0.0832, 0.9168, 0.4919], ["Mg", "9b", 0.1193, 0.8807, 0.8974], ["Mg", "9b", 0.1967, 0.8033, 0.1336], ["Mg", "18c", 0.0425, 0.3567, 0.3785], ["Ir", "3a", 0, 0, 0.2778], ["Al", "9b", 0.2028, 0.7972, 0.6217], ["Al", "9b", 0.2696, 0.7304, 0.3978], ["Al", "18c", 0.153, 0.486, 0.8634]], "relaxed_in": "r²SCAN", "starting_structure": "a calculated one from the Alexandria database"}, "ground_state": {"method": "r²SCAN", "program": "dft", "energy_above_hull_meV_per_atom": 53, "magnetic_order": "none"}, "notes_on_the_results": {"notes": ["The parameters are for atoms at rest. Velocities are for the γ ray of 73 keV. The splitting has the sign of eQVzz, for the ground level's tabulated quadrupole moment Q of +751 mb (Stone, IAEA, INDC(NDS)-0833, 2021).", "At Ir, a coarser mesh of k-points changes the quadrupole splitting by 0.07 mm/s.", "So its gradient, in 10²¹ V/m², isn't given as a value: Vzz = −0.94 along c (towards a neighbouring Mg) and η = 0.", "By Löwdin's projections in the DFT code, Ir's d orbitals hold 8.44 electrons, and dxy + dx²−y² − (dxz + dyz)/2 − dz² is −0.28, with z along the axis of Vzz. These counts move charge from anions to cations, so they compare only between sites with like neighbours, and to about 0.03 electron. A positive imbalance makes Vzz more positive, but uneven p orbitals, which aren't counted, often outweigh it.", "The isomer shift is against Ir metal, from the density at the nucleus by a straight line that is fitted to the measured shifts of 7 sites. So few sites make the known error itself unsure, and five of them are complex ions, which we calculated in salts of our own choice."]}, "run_times": {"this_property": ["r²SCAN single point with electric field gradients (29 atoms, 6×6×6 k-mesh): 94 s on 4 vCPUs (Intel Xeon).", "r²SCAN single point with electric field gradients on a coarser k-mesh as a check (29 atoms, 5×5×5 k-mesh): 50 s on 4 vCPUs (Intel Xeon).", "r²SCAN single point (29 atoms, 6×6×6 k-mesh): 63 s on 16 vCPUs (Intel Xeon).", "Together these used 26 vCPU-minutes."]}}